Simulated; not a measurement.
{"formula": "Sr2Ir3O8", "space_group": "C2/m", "property": "refractive index and optical absorption", "method": {"name": "r²SCAN by independent particles, moved to HSE06's gap, without excitons, local fields, phonons or spin–orbit coupling", "program": "dft", "known_error": "We have no test on magnets, and in our tests on 54 other crystals with direct gaps over 1.2 eV, it missed the refractive index measured below the gap by 3% on average."}, "notes": ["Spin–orbit coupling, which is left out, may change the gap and this spectrum.", "The onsets share the error of HSE06's gap. In our one test on a magnet of a 4d or 5d metal HSE06's gap was about 2 eV wider than the measured one, and in 44 magnetic insulators of 3d metals it missed by 0.7 eV on average.", "The remaining notes are on the crystal's structure and ground state.", "The ground state's two gaps alone don't show whether spin–orbit coupling has inverted the bands.", "The magnetic orders were compared without spin–orbit coupling, which is strong on Ir, and can change which is lowest.", "r²SCAN can choose the wrong magnetic order, or give one to a crystal that really has none."], "caution": "Some of these results are doubtful; see the notes after them.", "structure": {"cell": {"a": 11.358, "b": 6.361, "c": 5.391, "beta": 110.76}, "sites": [["Sr", "4i", 0.2801, 0, 0.8325], ["Ir", "2a", 0, 0, 0], ["Ir", "4h", 0, 0.2546, 0.5], ["O", "4i", 0.0918, 0, 0.4088], ["O", "4i", 0.4013, 0, 0.5409], ["O", "8j", 0.097, 0.2189, 0.8868]], "relaxed_in": "r²SCAN", "starting_structure": "a calculated one from the Alexandria database"}, "values": {"refractive_index_at_long_wavelengths": 2.86, "electronic_permittivity": 8.19, "refractive_index_at_589_nm": 1.84, "refractive_index_at_589_nm_by_polarisation": {"at 26° from b": 1.76, "at 29° from c": 2.24, "at 35° from a": 1.9}, "birefringence_at_long_wavelengths": 1.309, "birefringence_at_589_nm": 0.48, "abbe_number": null, "onset_of_direct_absorption_at_1_per_μm_eV": 1.52, "onset_above_band_gap_eV": 0.09, "onset_of_direct_absorption_at_10_per_μm_eV": 1.53, "direct_absorption_at_589_nm_per_μm": 43, "efficiency_of_an_ideal_solar_cell_0.5_μm_thick_by_direct_absorption_percent": 29.3}, "ground_state": {"method": "r²SCAN", "program": "dft", "energy_above_hull_meV_per_atom": 27, "magnetic_order": "antiferromagnetic"}, "notes_on_the_results": {"notes": ["Every transition is moved up by 1.18 eV, which makes the least direct gap 1.52 eV, as in HSE06. The band gap in HSE06 is 1.43 eV, and without phonons nothing is absorbed between the two.", "The transition across r²SCAN's least direct gap is weak: its Kane energy 2|p|²/m is 0.11 eV, as a mean over polarisations. No transition at that point up to 3.0 eV higher has a mean Kane energy of 1 eV. But absorption is strong just above that gap, so the transition across the least direct gap doesn't describe the edge.", "The polarisations' onsets lie close together: their spread, from where one reaches 1 per μm to where all do, is 0.05 eV.", "Up to 9 eV, the mean ε₂, smoothed, has peaks of 14 at 1.6 eV, 11 at 2.0 eV, 3.3 at 5.5 eV and 6.2 at 8.1 eV.", "Light of 589 nm lies above the direct gap, so the index there is the real part of a complex one, which we haven't tested and which can change fast with the wavelength. The mean index doesn't rise from 656 nm to 486, where it is 3.53 and 1.37, so it has no Abbe number.", "Sunlight (AM1.5G) offers 31.5 mA/cm² above the band gap of 1.43 eV, of which a film 500 nm thick on a mirror, with no reflection at its front, absorbs 28.1 by direct transitions. With only the radiative loss of a perfect absorber with that gap, a film's efficiency would be 29.3%. That is as uncertain as the absorption near the edge.", "The shift exceeds the gap that it corrects, so the strength of the absorption near the edge is uncertain. Where that absorption is strong, the index is uncertain too, even at long wavelengths. In a magnet one shift for all transitions is crude, and those within an ion's own shell, which colour many such crystals, are missing. Its magnetic order, with its orbitals, has less symmetry than the given structure, and so adds to any difference between polarisations. Domains, or warmth, would average that part out. If p, d or f levels of Ir form a band edge, spin–orbit coupling mixes them, which can brighten a weak or forbidden transition, though not one that parity forbids.", "HSE06 can hold up moments and open a false gap in a compound of a 4d or 5d metal that is really a metal, as many ruthenates and molybdates are.", "The remaining notes are on the crystal's structure and ground state.", "In its magnetic order, a distortion strains the crystal by up to 0.9% and shifts atoms by up to 0.04 Å, which is averaged out in the structure that is given.", "Without a U, the gap in r²SCAN of a compound with moments on an open d shell can be several times too narrow."]}, "run_times": {"this_property": ["HSE06 single point with band energies (26 atoms, 24 k-points, bands at 6 k-points, spin-polarised): 74 s on 16 vCPUs (AMD EPYC).", "r²SCAN single point with independent-particle optics, 2 runs (26 atoms, 256 k-points, spin-polarised): 1.9 min (1 k-point for the optics, 81 empty bands) and 89 min (128 empty bands) on 16 vCPUs (AMD EPYC).", "Together these used 25 vCPU-hours."]}}